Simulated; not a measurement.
{"formula": "Ca2ZrSnO6", "space_group": "R3", "property": "band gap", "method": {"name": "HSE06, without phonons or spin–orbit coupling, but for the values that name the coupling", "program": "dft"}, "notes": ["HSE06's band edges were sought on its k-mesh, at points where the ground state's bands lie at or near their edges, and where its own levels pointed to a narrower gap. So a place that symmetry doesn't fix is usually taken from those bands, and is only rough.", "The change that spin–orbit coupling makes to the gap is from HSE06 made self-consistent with it.", "Coordinates of k are in the reciprocal axes of the conventional cell."], "structure": {"cell": {"a": 5.631, "c": 14.148}, "sites": [["Ca", "3a", 0, 0, 0], ["Ca", "3a", 0, 0, 0.4991], ["Zr", "3a", 0, 0, 0.2274], ["Sn", "3a", 0, 0, 0.7259], ["O", "9b", 0.0771, 0.344, 0.799], ["O", "9b", 0.0805, 0.732, 0.3002]], "relaxed_in": "r²SCAN", "starting_structure": "a calculated one from the Alexandria database"}, "values": {"band_gap_eV": 5.99, "gap_type": "indirect, but nearly direct", "valence_top_at": "near k = (0.36, −0.31, 0.67)", "conduction_bottom_at": "zone-boundary point k = (0, 0.5, 1)", "least_direct_gap_eV": 6.01, "least_direct_gap_at": "zone-boundary point k = (0, 0.5, 1)", "band_gap_with_spin_orbit_eV": 5.99, "least_direct_gap_with_spin_orbit_eV": 6.02}, "ground_state": {"method": "r²SCAN", "program": "dft", "energy_above_hull_meV_per_atom": 21, "band_gap_eV": 4.91, "band_gap_with_spin_orbit_eV": 4.91, "magnetic_order": "none"}, "notes_on_the_results": {"notes": ["At their nearest, the two edges' k-points lie 0.27 Å⁻¹ apart.", "The remaining notes are on the crystal's structure and ground state.", "The crystal lies 21 meV per atom above another structure of this formula, one from our own calculations in space group P2_1/c."], "on_the_method": {"known_error": "In our tests on crystals other than halides to which it gave 4 to 6 eV, HSE06 missed 14 measured band gaps by 0.4 eV on average, nearly always too narrow, and 28 edges of absorption by as much, either way."}}, "run_times": {"this_property": ["HSE06 single point with band energies, 2 runs (10 atoms): 12 s (3×3×3 k-mesh, bands at 2 k-points) and 15 s (50 k-points, bands at 4 k-points) on 16 vCPUs (AMD EPYC).", "HSE06+SOC single point with band energies (10 atoms, 3×3×3 k-mesh, bands at 2 k-points): 64 s on 16 vCPUs (AMD EPYC).", "Together these used 24 vCPU-minutes."]}}